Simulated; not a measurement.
{"material": "amorphous Si₇₀Na₃₀ oxide", "family": "silicate glasses and oxynitrides", "design": {"base": "Si", "second": "Na", "second_percent": 30, "third": null, "third_percent": 0, "fourth": null, "fourth_percent": 0, "nitrogen": 0}, "nominal_atomic_percent": {"Na": 11.76, "O": 60.78, "Si": 27.45}, "method": "One cell of this glass, which learned potentials quenched from the melt and DFT then relaxed. One cell's values scatter about the glass's. Springs kept the hot anions from pairing. So fast a quench leaves more disorder than a real glass has, and the composition may really crystallise or unmix. VASP then calculated the cells in r²SCAN+rVV10 at one k-point, without spin. A cell counts as relaxed if no force is over 0.15 eV/Å. A learned potential proposes how the ions follow a strain or a field, and directions in which it slides are pinned. That can leave one cell's modulus a fifth too high. The moduli are Voigt's averages, an upper bound. Neighbours are counted within 1.32 times the cation's usual distance to its three nearest anions, and their means are over the cations. The mean bond length averages each kind of bond's median. The formation energy is from the elements' crystals and molecules, whose runs had their own cutoff and k-meshes, with no correction. The electrons' responses are plain r²SCAN's. The spectrum is of independent electrons on a finer mesh, with the empty bands raised by HSE06's shift. Tauc's line is fitted where α is 30,000 to 200,000 per cm, and no gap is given where it ends well below the cells' lowest transitions. The index is at 633 nm, from ε∞ in a finite field, with that spectrum's dispersion.", "check_against_measurements": {"summary": "Against measurements on dense films and bulk glasses of oxides and oxynitrides, this method's mean error, and its root-mean-square error in a change, were: density 1% low and 5% (45 cases); Young's modulus 18% low and 21% (29 cases); index 1% high and 3% (34 cases); dielectric constant κ 3% low and 37% (76 cases); Tauc gap 13% low and 23% (31 cases, and 1 with no value). Over amorphous materials of all sorts, they were 1% high and 2% for 50 bond lengths, and 1% high and 13% for 53 coordination numbers. No formation energy or thermal conductivity was compared.", "properties": {"density": {"bar": "met", "least_change_taken_as_resolved": "12%"}, "Young's modulus": {"bar": "missed, with an error in a change of 21% (23% among films), against a bar of 11% and 64% for predicting no change", "least_change_taken_as_resolved": "26%"}, "refractive index": {"bar": "missed, with an error in a change of 4.1% among films, against a bar of 3.5% and 19% for predicting no change", "least_change_taken_as_resolved": "7%"}, "dielectric constant κ": {"bar": "missed, with an error in a change of 37% (45% among films), against a bar of 15% and 90% for predicting no change", "least_change_taken_as_resolved": "57%"}, "Tauc gap": {"bar": "missed, with an error in a change of 23%, against a bar of 9% and 39% for predicting no change", "least_change_taken_as_resolved": "26%"}, "mean bond length": {"bar": "missed, with an error in a change of 2.7% among films, against a bar of 2% and 22% for predicting no change", "least_change_taken_as_resolved": "4%"}, "mean coordination number": {"bar": "missed, with an error in a change of 13% (15% among films), against a bar of 10% and 69% for predicting no change", "least_change_taken_as_resolved": "17%"}}}, "atoms_in_the_cell": {"Na": 12, "O": 62, "Si": 28}, "density_g_per_cm3": 2.358, "youngs_modulus_gpa": 56.11, "mean_coordination": 4.125, "mean_bond_length_angstrom": 1.857, "formation_energy_ev_per_atom": -2.836, "bulk_modulus_gpa": 34.714, "shear_modulus_gpa": 22.798, "failures": [], "structure_from_the_learned_potential": {"cubic_cell_side_angstrom": 11.344, "positions_angstrom": {"Na": [[6.825, 5.279, 1.296], [10.868, 10.84, 10.994], [8.626, 8.747, 11.073], [2.388, 2.575, 4.813], [5.265, 7.272, 10.386], [10.152, 5.349, 1.131], [6.558, 3.242, 10.469], [4.842, 2.485, 7.311], [0.962, 5.613, 3.668], [4.131, 5.241, 3.628], [9.881, 9.624, 8.033], [2.816, 1.488, 9.844]], "O": [[7.455, 0.1, 5.346], [6.285, 1.42, 3.442], [1.25, 11.114, 9.672], [6.273, 0.291, 10.188], [7.667, 9.399, 7.161], [0.887, 6.427, 0.668], [5.999, 7.347, 7.754], [8.782, 10.557, 9.753], [4.076, 6.504, 6.184], [5.966, 4.819, 6.781], [4.456, 8.808, 1.695], [2.555, 5.029, 2.163], [10.214, 4.898, 3.315], [0.008, 1.709, 4.996], [0.943, 0.479, 7.165], [4.043, 0.458, 0.23], [2.754, 4.919, 10.748], [10.104, 11.0, 6.047], [6.711, 8.043, 0.54], [1.869, 6.479, 7.617], [1.757, 7.405, 5.307], [6.835, 2.646, 5.692], [2.364, 8.52, 3.222], [3.885, 1.918, 2.451], [8.167, 4.868, 5.179], [6.041, 1.917, 0.95], [3.227, 10.891, 7.872], [1.194, 9.227, 7.7], [5.699, 3.946, 2.758], [10.155, 3.556, 9.444], [2.958, 9.891, 5.431], [1.731, 1.525, 0.883], [2.049, 8.832, 0.644], [7.263, 0.499, 7.896], [4.267, 5.674, 8.701], [6.253, 10.624, 1.241], [2.744, 10.846, 2.256], [5.348, 10.411, 6.522], [6.78, 8.901, 3.05], [2.254, 4.796, 5.411], [8.652, 3.865, 0.264], [8.841, 1.996, 4.076], [10.418, 4.876, 7.254], [5.421, 5.09, 10.922], [3.79, 1.139, 5.819], [0.393, 9.5, 4.671], [10.759, 8.582, 0.095], [8.468, 6.849, 7.416], [1.356, 7.693, 9.813], [9.077, 9.127, 4.413], [10.174, 2.12, 7.252], [10.086, 6.61, 5.365], [10.25, 11.266, 3.415], [8.391, 6.789, 3.341], [0.661, 3.93, 0.651], [8.317, 1.824, 9.94], [10.545, 1.852, 0.048], [8.155, 3.751, 7.636], [4.32, 3.118, 9.43], [11.141, 2.255, 2.533], [10.819, 7.439, 7.872], [7.027, 7.701, 5.331]], "Si": [[1.048, 7.7, 8.261], [1.903, 8.899, 4.721], [7.358, 1.542, 4.607], [5.683, 0.461, 0.32], [2.459, 6.177, 6.128], [3.092, 0.876, 1.499], [1.644, 10.734, 8.216], [6.071, 9.035, 1.583], [7.32, 4.074, 6.278], [4.204, 4.603, 10.017], [9.257, 5.687, 4.244], [3.812, 10.998, 6.326], [9.977, 6.403, 6.962], [10.282, 10.167, 4.613], [9.382, 2.822, 10.693], [10.989, 1.006, 6.424], [2.922, 9.258, 1.913], [0.373, 2.409, 1.036], [5.485, 2.439, 2.436], [1.874, 5.091, 0.758], [5.062, 6.052, 7.377], [0.839, 7.927, 0.002], [9.75, 3.548, 7.9], [6.89, 10.796, 6.721], [7.286, 7.836, 6.909], [7.748, 0.368, 9.469], [10.346, 1.528, 3.705], [7.829, 8.167, 3.992]]}}, "structure_relaxed_by_dft": {"cubic_cell_side_angstrom": 11.309, "positions_angstrom": {"Na": [[6.789, 5.3, 1.293], [10.807, 10.822, 10.959], [8.593, 8.737, 11.052], [2.368, 2.552, 4.791], [5.274, 7.256, 10.29], [10.103, 5.367, 1.126], [6.538, 3.261, 10.449], [4.821, 2.48, 7.291], [0.965, 5.606, 3.655], [4.112, 5.199, 3.642], [9.865, 9.595, 8.027], [2.818, 1.472, 9.813]], "O": [[7.452, 0.087, 5.309], [6.27, 1.405, 3.411], [1.252, 11.067, 9.664], [6.245, 0.301, 10.13], [7.667, 9.362, 7.139], [0.884, 6.422, 0.698], [5.976, 7.328, 7.746], [8.764, 10.54, 9.734], [4.061, 6.497, 6.157], [5.945, 4.808, 6.753], [4.441, 8.813, 1.698], [2.548, 4.985, 2.16], [10.199, 4.853, 3.3], [0.02, 1.702, 4.991], [0.958, 0.471, 7.152], [4.027, 0.441, 0.226], [2.722, 4.911, 10.705], [10.07, 10.962, 6.043], [6.679, 8.004, 0.526], [1.865, 6.439, 7.607], [1.735, 7.373, 5.303], [6.802, 2.626, 5.674], [2.354, 8.483, 3.216], [3.876, 1.919, 2.434], [8.146, 4.844, 5.156], [6.021, 1.924, 0.929], [3.24, 10.855, 7.863], [1.212, 9.19, 7.678], [5.695, 3.945, 2.759], [10.123, 3.566, 9.43], [2.958, 9.846, 5.424], [1.73, 1.538, 0.857], [2.05, 8.817, 0.635], [7.268, 0.507, 7.853], [4.24, 5.644, 8.665], [6.258, 10.596, 1.214], [2.707, 10.826, 2.26], [5.349, 10.365, 6.499], [6.755, 8.872, 3.037], [2.253, 4.762, 5.393], [8.608, 3.876, 0.28], [8.817, 2.014, 4.063], [10.402, 4.851, 7.217], [5.388, 5.096, 10.897], [3.789, 1.134, 5.796], [0.391, 9.474, 4.662], [10.714, 8.574, 0.128], [8.436, 6.8, 7.389], [1.327, 7.658, 9.795], [9.049, 9.084, 4.403], [10.15, 2.104, 7.253], [10.06, 6.587, 5.331], [10.211, 11.236, 3.406], [8.361, 6.751, 3.316], [0.634, 3.932, 0.635], [8.281, 1.84, 9.911], [10.492, 1.845, 0.057], [8.13, 3.74, 7.617], [4.306, 3.1, 9.419], [11.13, 2.246, 2.531], [10.783, 7.42, 7.834], [6.994, 7.665, 5.312]], "Si": [[1.045, 7.667, 8.239], [1.894, 8.865, 4.716], [7.339, 1.533, 4.582], [5.668, 0.465, 0.302], [2.448, 6.147, 6.114], [3.075, 0.877, 1.489], [1.655, 10.695, 8.204], [6.054, 9.011, 1.569], [7.296, 4.053, 6.256], [4.176, 4.592, 9.992], [9.234, 5.653, 4.217], [3.815, 10.956, 6.308], [9.948, 6.376, 6.928], [10.244, 10.134, 4.604], [9.342, 2.831, 10.673], [10.964, 0.996, 6.418], [2.904, 9.238, 1.915], [0.365, 2.41, 1.027], [5.476, 2.439, 2.421], [1.856, 5.077, 0.759], [5.042, 6.036, 7.35], [0.829, 7.915, 0.017], [9.724, 3.538, 7.884], [6.892, 10.758, 6.69], [7.266, 7.805, 6.889], [7.729, 0.383, 9.429], [10.319, 1.533, 3.699], [7.802, 8.13, 3.975]]}}, "run_times": ["melt and quench on the learned potential PET-MAD-S 1.6 (with VASP's single points, to correct its pressure), 6 runs (102 atoms): 3,585 to 5,004 s each on 4 vCPUs (AMD EPYC, Intel Xeon).", "r²SCAN+rVV10 relaxation in VASP, 6 runs (102 atoms): 638 to 1,547 s each on 16 vCPUs (AMD EPYC, Intel Xeon).", "r²SCAN response to a field in VASP, 4 runs (102 atoms): 1,734 to 2,441 s each on 16 vCPUs (AMD EPYC).", "r²SCAN response to a field in VASP (again, by damped steps, as the Born charges had missed their sum rule), 2 runs (102 atoms): 2,360 to 3,085 s each on 16 vCPUs (AMD EPYC).", "r²SCAN+rVV10 force constants in VASP, 4 runs (102 atoms): 870 to 1,623 s each on 16 vCPUs (AMD EPYC, Intel Xeon).", "r²SCAN+rVV10 elastic constants in VASP, 6 runs (102 atoms): 1,484 to 4,879 s each on 16 vCPUs (AMD EPYC, Intel Xeon).", "HSE06 levels in VASP, 4 runs (102 atoms): 142 to 155 s each on 16 vCPUs (AMD EPYC, Intel Xeon).", "r²SCAN optical spectrum in VASP, 4 runs (102 atoms): 562 to 1,079 s each on 16 vCPUs (AMD EPYC)."]}